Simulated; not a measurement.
{"formula": "Ti2VRh5", "space_group": "Pbam", "property": "Bader charges", "method": {"name": "r²SCAN, with Bader's analysis of the density", "program": "our DFT code", "known_error": "In our tests on over 100 crystals, our DFT code's and VASP's mean charges of an element differed by 0.01 e in the median, and by about 0.3 e at most, in perchlorates, where our DFT code's match a calculation with all the electrons."}, "notes": ["Sites are numbered by element in the order of the structure's list, and are given only where an element's atoms differ by 0.05 e or more.", "A Bader charge is not an oxidation state: in a salt it's usually smaller, and in an alloy it also counts how the atoms share the space.", "Our own script averages the atoms' charges, and gives any maximum of the density on a bond between two like atoms of a non-metal or metalloid to those atoms.", "Electrons between the atoms, as in an electride, count as an atom's unless the density has a maximum there."], "values": {"mean_charges_e": {"Ti": 1.54, "V": 1.23, "Rh": -0.86}, "charges_of_unlike_sites_e": {"Rh1": -0.84, "Rh2": -0.95, "Rh3": -0.79}, "mean_basin_volumes_Å3": {"Ti": 9.0, "V": 9.1, "Rh": 17.1}}, "structure": {"cell": {"a": 5.346, "b": 10.404, "c": 4.05}, "sites": [["Ti", "4g", 0.1651, 0.356, 0], ["V", "2b", 0, 0, 0.5], ["Rh", "2d", 0, 0.5, 0.5], ["Rh", "4g", 0.1858, 0.1044, 0], ["Rh", "4h", 0.0926, 0.7658, 0.5]], "relaxed_in": "r²SCAN", "starting_structure": "a calculated one from the Alexandria database"}, "ground_state": {"method": "r²SCAN", "program": "our DFT code", "energy_above_hull_meV_per_atom": 0, "magnetic_order": "none"}, "run_times": {"this_property": ["Our DFT code, r²SCAN single point with Bader charges (16 atoms, 384 k-points): 35 s on 16 vCPUs (Intel Xeon)."]}}